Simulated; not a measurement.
{"formula": "Sr3PN", "space_group": "Pm-3m", "property": "band gap", "method": {"name": "HSE06, without phonons or spin–orbit coupling, but for the values that name the coupling", "program": "dft", "known_error": "In our tests on 150 semiconductors to which it gave 1 to 4 eV, HSE06 missed the measured gap by 0.3 eV on average, and was up to about 1 eV too narrow in ionic ones."}, "caution": "The crystal's structure or ground state is in some doubt; see the notes after the results.", "values": {"band_gap_eV": 1.3, "gap_type": "direct", "valence_top_at": "Γ", "conduction_bottom_at": "Γ", "least_direct_gap_eV": 1.3, "band_gap_with_spin_orbit_eV": 1.29}, "structure": {"cell": {"a": 5.03}, "sites": [["Sr", "3c", 0, 0.5, 0.5], ["P", "1a", 0, 0, 0], ["N", "1b", 0.5, 0.5, 0.5]], "relaxed_in": "r²SCAN+rVV10", "starting_structure": "a calculated one from the Materials Project"}, "ground_state": {"method": "r²SCAN+rVV10", "program": "dft", "energy_above_hull_meV_per_atom": 61, "band_gap_eV": 0.76, "magnetic_order": "none"}, "notes_on_the_results": {"notes": ["The gap with spin–orbit coupling is HSE06's, less the 0.01 eV that the coupling takes from the gap in r²SCAN on this structure.", "The remaining notes are on the crystal's structure and ground state.", "The crystal lies 61 meV per atom above another structure of this formula, one from our own calculations in space group Pnma."]}, "run_times": {"this_property": ["HSE06 single point (5 atoms, 108 k-points): 5 s on 16 vCPUs (AMD EPYC).", "r²SCAN single point, 2 runs (5 atoms): 5 s (5×5×5 k-mesh) and 7 s (500 k-points) on 4 vCPUs (AMD EPYC).", "r²SCAN single point with band energies, 2 runs (5 atoms, 256 k-points): 6 s (bands at 2 k-points) and 8 s (bands at 44 k-points) on 4 vCPUs (AMD EPYC).", "r²SCAN+SOC single point with band energies (5 atoms, 108 k-points, with a search for the band edges over many further k-points): 6 s on 16 vCPUs (AMD EPYC).", "Together these used 4.7 vCPU-minutes.", "Of these, the runs added for a study of the band edges with spin–orbit coupling (methods run: r²SCAN, r²SCAN+SOC) used 3.3 vCPU-minutes.", "A calculation may also rest on runs that weren't added for it."]}}